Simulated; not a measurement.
{"formula": "Tl2MnIn2Cl6", "space_group": "C2/m", "property": "orbital make-up of the electronic states", "method": {"name": "r²SCAN+U+rVV10 (U = 1.7 eV on Mn), with Löwdin's projections of the states", "program": "our DFT code", "known_error": "In our tests on eleven compounds of Cr to Ni, VASP's U, which acts on other orbitals than our DFT code's, gave the d states 1 to 9 points more of the valence edge, in one made the lowest empty state another band's, and moved the d states' centre up by up to 0.4 eV and the anion's p down by up to 0.6 in the five where those were compared, while another choice of orbitals often changes a share by 10 to 60% of itself."}, "notes": ["Our DFT code projects the states on free atoms' orbitals, made orthogonal by Löwdin's method, and our own script averages over energy, so counts and shares are approximate.", "A shell's centre is the mean energy of the middle 80% of its filled states, over all its element's atoms, and its marks are the means around their 10% and 90% points. Its count includes its share of the bonds, so a formally empty shell has one too.", "Energies are from the valence-band top, and states are counted down to −12 eV, or −17 for Tl 6s, Tl 6p, In 5s, In 5p and Cl 3p. A shell may have gaps between its marks, so its centre is a mean and needn't be a level. Weight in a distant band can pull a mark far out, and the centre too.", "The U lowers the filled states of the shell that it acts on and raises the empty ones, so these figures depend on its size.", "The shares of the highest filled and the lowest empty state are means over any states that are degenerate with them. Those within 0.3 eV can differ, since a flatter band nearby can outweigh that state.", "The rest of the states lies in shells that aren't named, such as most elements' outer s, or in no orbital, as between the atoms. Most metals' empty p shells aren't projected on, so their neighbours' counts and shares take in part of that weight.", "These states are calculated without spin–orbit coupling, which would split In 5p and Tl 6p.", "The remaining notes are on the crystal's structure and ground state.", "In our tests on five chlorides and bromides, the gap in r²SCAN with a U was up to 1.5 eV too narrow.", "r²SCAN+U+rVV10 can choose the wrong magnetic order, or give one to a crystal that really has none."], "structure": {"cell": {"a": 8.2, "b": 11.595, "c": 7.258, "beta": 104.96}, "sites": [["Tl", "4g", 0, 0.2017, 0], ["Mn", "2c", 0, 0, 0.5], ["In", "4h", 0, 0.3562, 0.5], ["Cl", "4i", 0.1645, 0, 0.2437], ["Cl", "8j", 0.1952, 0.1549, 0.6887]], "relaxed_in": "r²SCAN+U+rVV10 (U = 1.7 eV on Mn)", "starting_structure": "a calculated one from the Alexandria database"}, "values": {"filled_shells": {"Tl 6s": {"electrons_per_atom": 1.9, "centre_eV": -4.35, "lower_mark_eV": -5.9, "upper_mark_eV": -1.6}, "Tl 6p": {"electrons_per_atom": 0.8, "centre_eV": null, "lower_mark_eV": null, "upper_mark_eV": -1.8}, "Mn 3d": {"electrons_per_atom": 5.2, "centre_eV": -3.74, "lower_mark_eV": -4.9, "upper_mark_eV": -1.6}, "In 5s": {"electrons_per_atom": 1.8, "centre_eV": -2.63, "lower_mark_eV": -5.4, "upper_mark_eV": -0.3}, "In 5p": {"electrons_per_atom": 0.9, "centre_eV": null, "lower_mark_eV": null, "upper_mark_eV": -1.9}, "Cl 3p": {"electrons_per_atom": 5.5, "centre_eV": -3.24, "lower_mark_eV": -5.0, "upper_mark_eV": -1.7}}, "shares_within_0.3_eV_of_the_valence_band_top_percent": {"In 5s": 58, "Cl 3p": 37, "Tl 6p": 1, "Tl 6s": 1, "Mn 3d": 1, "the rest": 1}, "shares_within_0.3_eV_of_the_conduction_band_bottom_percent": {"In 5p": 60, "Tl 6p": 23, "Cl 3p": 5, "Tl 6s": 1, "Mn 3d": 1, "In 5s": 1, "the rest": 9}, "shares_of_the_highest_filled_state_percent": {"In 5s": 60, "Cl 3p": 39, "the rest": 1}, "shares_of_the_lowest_empty_state_percent": {"In 5p": 64, "Tl 6p": 23, "Cl 3p": 4, "the rest": 10}}, "ground_state": {"method": "r²SCAN+U+rVV10", "program": "our DFT code", "energy_above_hull_meV_per_atom": 68, "magnetic_order": "antiferromagnetic"}, "notes_on_the_results": {"notes": ["Part of Tl 6p lies far down, among the s bands, which pull its lower mark down to −15.5 eV, and can pull its centre too, which comes out at −5.60 eV, so neither is given as a value.", "Part of In 5p lies far down, among the s bands, which pull its lower mark down to −15.5 eV, and can pull its centre too, which comes out at −5.27 eV, so neither is given as a value.", "The remaining notes are on the crystal's structure and ground state.", "The spins lie 7.1 Å or more apart and hardly couple, so they would be paramagnetic at all but the lowest temperatures."]}, "run_times": {"this_property": ["Our DFT code, r²SCAN+U+rVV10 single point with density of states (22 atoms, 48 k-points, 324-point k-mesh for the density of states, spin-polarised): 3.4 min on 16 vCPUs (Intel Xeon)."]}}